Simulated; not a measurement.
{"formula": "Sr3Al2O6", "space_group": "I4/mmm", "property": "dielectric response", "method": {"name": "r²SCAN perturbation theory, at 0 K", "program": "dft", "known_error": "In our tests against measurements, in r²SCAN, electronic permittivities of main-group and closed-shell compounds were typically 4% too high (65 crystals), and static ones under 20 were 4% off (85, mostly measured at room temperature)."}, "notes": ["The indices and the reflectance, at normal incidence, hold well below the gap and above the vibrations, and the polarisability is by Clausius and Mossotti's relation. A single permittivity is a mean over directions, and the single index and the reflectance follow from the mean electronic permittivity. The principal indices are listed lowest first, and the birefringence is their spread.", "Tensors have x along a and y in the plane of a and b, and a Born tensor is that of the atom at its site's listed position, with a row for each direction of the field. An element's sites are numbered in the structure's order.", "The listed frequencies are harmonic, at Γ and transverse, with each degenerate set given once. Stability away from Γ wasn't calculated.", "The remaining notes are on the crystal's structure and ground state.", "The gap in r²SCAN is typically 20 to 30% too narrow, by our tests."], "structure": {"cell": {"a": 3.75, "c": 20.174}, "sites": [["Sr", "2a", 0, 0, 0], ["Sr", "4e", 0, 0, 0.1826], ["Al", "4e", 0, 0, 0.396], ["O", "4e", 0, 0, 0.307], ["O", "8g", 0, 0.5, 0.0858]], "relaxed_in": "r²SCAN", "starting_structure": "a calculated one from the Alexandria database"}, "values": {"static_permittivity": 12.3, "electronic_permittivity": 3.41, "ionic_permittivity": 8.86, "refractive_index": 1.85, "principal_refractive_indices": [1.841, 1.841, 1.856], "birefringence": 0.014, "reflectance_below_the_gap": 0.088, "electronic_polarisability_Å3_per_formula_unit": 15.1, "static_permittivity_tensor": [[13.0, 0, 0], [0, 13.0, 0], [0, 0, 10.8]], "electronic_permittivity_tensor": [[3.39, 0, 0], [0, 3.39, 0], [0, 0, 3.44]], "born_charges_e": [{"site": "Sr1", "mean": 2.42, "tensor": [[2.13, 0, 0], [0, 2.13, 0], [0, 0, 3.01]]}, {"site": "Sr2", "mean": 2.45, "tensor": [[2.37, 0, 0], [0, 2.37, 0], [0, 0, 2.6]]}, {"site": "Al", "mean": 2.78, "tensor": [[3.16, 0, 0], [0, 3.16, 0], [0, 0, 2.02]]}, {"site": "O1", "mean": -2.18, "tensor": [[-2.06, 0, 0], [0, -2.06, 0], [0, 0, -2.44]]}, {"site": "O2", "mean": -2.13, "tensor": [[-2.57, 0, 0], [0, -1.97, 0], [0, 0, -1.84]]}], "infrared_active_frequencies_cm-1": [130, 195, 221, 235, 306, 397, 524, 584, 682], "permittivity_that_each_adds": [0.36, 1.06, 3.19, 0.95, 0.15, 2.54, 0.21, 0.18, 0.21], "other_optical_frequencies_cm-1": [100, 181, 208, 247, 264, 293, 318, 401, 546, 583, 739], "highest_polar_longitudinal_frequency_cm-1": 767}, "measured": ["Measured on Sr3Al2O6 (Pa-3): refractive index 1.728 (powder, at 589 nm, grain immersion).", "Measured on Sr3(AlO3)2 (phase not stated): refractive index 1.728 (at 589 nm)."], "ground_state": {"method": "r²SCAN", "program": "dft", "energy_above_hull_meV_per_atom": 43, "magnetic_order": "none"}, "notes_on_the_results": {"notes": ["Of the 8.86 that the ions add to the mean permittivity, 3.19 comes from the vibration at 221 cm⁻¹ (kinetic energy 49% O, 36% Sr and 15% Al), 2.54 from that at 397 cm⁻¹ (58% Al and 41% O) and 1.06 from that at 195 cm⁻¹ (66% Sr and 25% O). The lowest vibration that adds 0.1 or more is at 130 cm⁻¹ (97% Sr), and adds 0.36. The polar vibrations' mean frequency, weighted by what each adds and taken over inverse squares, is 242 cm⁻¹.", "The lowest optical vibration's kinetic energy is 73% Sr, 15% O and 12% Al, and the highest one's 59% O and 40% Al.", "The structure's symmetry forbids piezoelectricity."]}, "run_times": {"this_property": ["r²SCAN DFPT Γ-point phonons, permittivity and Born charges with their ground state (11 atoms, 100 k-points, further k-points of its own for the field's response): 17 s on 16 vCPUs (AMD EPYC)."]}}